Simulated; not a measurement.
{"material": "amorphous HfO₂", "defect": "Ga in place of Hf", "method": "These results are calculated by density functional theory, in the hybrid HSE06 unless a key names another functional. The film is modelled by 6 periodic cells, with no surface, which were chosen from 12 for a low energy and a wide gap. First the learned potential PET-MAD-S 1.6 quenched them from the melt at about 70 K/ps, with springs to keep hot anions from pairing. r²SCAN then aged each by keeping whichever of over 100 local disturbances lowered it, and r²SCAN+rVV10 relaxed it to zero stress. Plain r²SCAN then relaxed its atoms once more. Each site is a random Hf atom of a cell. The film only relaxes about the defect, and isn't melted or annealed with it, so an impurity that was there during growth may be bonded otherwise. Our plane-wave PAW DFT code relaxed each charge at fixed volume and spin, first in r²SCAN (500 eV) from distorted starts and from the neighbouring charges' structures, and then in HSE06 (450 eV) from the best of those, at Γ. Spin–orbit coupling and zero-point motion are left out. Charged cells have Kumagai and Oba's correction, and vertical levels that of Gake et al., both in our own code, with the film's dielectric constants from perturbation theory in r²SCAN, at Γ in one to three of its cells.", "known_error": "In our tests, mostly on vacancies, H and main-group guests in oxides and nitrides, a site's thermodynamic level in HSE06 moved by 0.05 eV in VASP at the same structures (root mean square), by 0.2 in a cell four times as large, and by 0.2 with 60% more starts, which moved a mean of six sites by 0.1. Most hardly moved, and a few by 1 eV or more. Those starts moved HSE06's vertical levels by 0.4 eV, and formation energies in both HSE06 and r²SCAN by 0.2, apart from two sites in Si₃N₄. Where we compared them, HSE06's gaps of such cells lay from about 1.5 eV under measured ones (SiO₂ and AlN) to about 1 over (Nb₂O₅), so whether a level near an edge is in a real film's gap isn't settled.", "check_against_measurements": "In HSE06, eleven vertical levels in amorphous oxides were 0.9 eV from measured absorption, photoemission and detrapping energies (root mean square), which misses our bar of 0.6, though an absorption also has the attraction that these leave out. The error in a change was 1.2 eV, against 2.1 for predicting none. HSE06's thermodynamic levels in two silicate glasses failed against redox potentials in melts: under 80% of pairs were in order, and changes were worse than predicting none. A melt compensates each charge and these cells don't, and the errors follow the defect's charge, by about 1 eV for each unit.", "definitions": "A level is the Fermi level at which two relaxed charges are equal in energy, whatever barrier lies between them. A vertical level keeps the atoms of its first charge, and has no attraction between electron and hole. Each method's edges are its own highest filled and lowest empty levels of the same cell with nothing added. They can be tail states, and they and the film's own traps can lie on the miscoordinated atoms that a fast quench leaves. U is the level at which a charge gains an electron less that at which it loses one. It is given only at sites where every carrier is on or beside the defect, and the spin on the Ga changes in both steps with no bond between anions made or broken, so its mean needn't be the difference of the mean levels. A carrier counts as spread if under about half of it lies in a sphere of 15 atoms' volume. So small a cell can't hold a shallow, hydrogen-like state. A state with no unpaired electron is spin-restricted. Each method has its own state of each charge, which is the lowest that it found, except that one with a spread carrier has to be 0.7 eV lower to count, and one with a carrier trapped elsewhere 0.5 eV. Charges that weren't tried can be lower, as the film itself can trap further carriers. A bond is any contact within 0.45 Å of the covalent radii's sum that no third atom bridges at over 80°. Formation energies have the Fermi level at the method's own valence edge, and exchange atoms with α-Ga and hcp Hf. They leave out what the glass itself gained, where undoing the defect shows a gain. If the Ga held all the change, its formal valence would be the charge plus 4. An atom's spin or share is that in its Voronoi cell.", "charges_tried": ["0", "−1", "−2", "−3"], "site": "4 of 6", "place_angstrom": [6.21, 9.71, 9.57], "bonds_of_the_Hf_that_was_there_in_r2scan": "O at 1.98, O at 2.07, O at 2.12, O at 2.14, O at 2.15, O at 2.17, O at 2.21 Å", "the_host_cells_atoms_by_number_of_bonds_in_r2scan": {"Hf": {"5": 1, "6": 12, "7": 23}, "O": {"2": 1, "3": 48, "4": 23}}, "structure_before_relaxing_made_from_the_r2scan_host": {"lattice_angstrom": [[10.731, 0.354, -0.204], [0.352, 11.184, -0.263], [-0.196, -0.263, 11.079]], "positions_angstrom": {"Hf1": [8.15, 4.39, 10.36], "Hf2": [6.52, 8.17, 0.96], "Hf3": [5.05, 9.75, 4.28], "Hf4": [5.68, 4.62, 1.51], "Hf5": [9.13, 2.59, 6.93], "Hf6": [9.93, 0.0, 9.22], "Hf7": [9.82, 0.9, 3.98], "Hf8": [9.76, 9.43, 1.29], "Hf9": [4.0, 7.22, 2.78], "Hf10": [4.37, 0.43, 7.4], "Hf11": [1.1, 4.89, 3.71], "Hf12": [2.88, 9.16, 7.96], "Hf13": [6.88, 1.65, 9.15], "Hf14": [8.8, 4.62, 2.67], "Hf15": [0.75, 5.02, 8.54], "Hf16": [2.84, 2.95, 1.49], "Hf17": [4.22, 3.53, 9.6], "Hf18": [8.93, 1.56, 1.19], "Hf19": [5.09, 0.73, 1.25], "Hf20": [7.72, 10.66, 6.11], "Hf21": [0.79, 6.07, 0.69], "Hf22": [3.02, 6.62, 5.92], "Hf23": [1.5, 8.84, 3.81], "Hf24": [3.48, 6.77, 10.52], "Hf25": [1.32, 0.41, 6.57], "Hf26": [8.81, 7.66, 9.38], "Hf27": [3.44, 3.35, 5.3], "Hf28": [8.58, 8.11, 4.08], "Hf29": [6.67, 1.88, 3.67], "Hf30": [6.2, 4.93, 4.94], "Hf31": [9.03, 5.56, 6.01], "Hf32": [1.25, 0.03, 1.23], "Hf33": [10.7, 8.42, 6.75], "Hf34": [1.67, 1.64, 9.66], "Hf35": [5.88, 6.75, 8.15], "O36": [5.63, 9.95, 0.49], "O37": [5.1, 6.67, 1.01], "O38": [7.47, 6.11, 9.5], "O39": [10.81, 1.42, 2.28], "O40": [2.19, 3.48, 8.79], "O41": [7.95, 0.95, 5.09], "O42": [9.07, 11.05, 2.36], "O43": [10.54, 1.93, 5.62], "O44": [8.76, 2.49, 3.21], "O45": [7.03, 6.04, 6.59], "O46": [2.13, 6.72, 3.82], "O47": [0.91, 9.97, 7.49], "O48": [4.83, 2.74, 2.04], "O49": [7.5, 5.55, 1.09], "O50": [7.88, 6.13, 4.14], "O51": [3.53, 10.28, 5.97], "O52": [2.49, 0.38, 8.3], "O53": [5.38, 7.78, 9.98], "O54": [5.5, 0.1, 5.78], "O55": [1.67, 4.58, 1.75], "O56": [1.22, 2.21, 0.44], "O57": [6.34, -0.13, 8.14], "O58": [2.55, 7.16, 1.2], "O59": [5.06, 2.26, 8.2], "O60": [8.18, 8.28, 2.1], "O61": [4.12, 7.58, 7.42], "O62": [6.98, 1.55, 1.65], "O63": [10.22, 4.3, 7.11], "O64": [2.44, 3.2, 3.6], "O65": [2.91, 1.73, 6.24], "O66": [9.73, 9.28, 8.5], "O67": [1.78, 5.71, 10.11], "O68": [10.23, 11.03, 0.0], "O69": [3.05, 0.75, 1.72], "O70": [9.72, 6.76, 7.74], "O71": [7.91, 3.78, 5.74], "O72": [10.1, 5.19, 10.02], "O73": [3.5, 1.85, 10.62], "O74": [8.49, 0.78, 7.7], "O75": [9.36, 9.54, 5.64], "O76": [4.84, 5.41, 3.28], "O77": [4.58, 10.01, 8.48], "O78": [1.73, 8.3, 5.84], "O79": [1.09, 10.66, 4.57], "O80": [3.34, 9.27, 3.18], "O81": [6.86, 3.97, 3.11], "O82": [3.91, 4.5, 0.41], "O83": [5.89, 0.49, 10.49], "O84": [5.64, 8.46, 2.71], "O85": [1.08, 9.51, 1.84], "O86": [5.39, 2.95, 4.89], "O87": [10.1, 4.61, 4.29], "O88": [6.19, 3.38, 10.49], "O89": [7.15, 8.39, 8.21], "O90": [10.33, 7.99, -0.09], "O91": [2.65, 8.36, 9.71], "O92": [4.42, 7.64, 4.81], "O93": [6.98, 9.12, 4.89], "O94": [10.78, 1.75, 8.21], "O95": [1.06, -0.29, 10.27], "O96": [4.49, 5.06, 6.08], "O97": [8.91, 12.51, 9.95], "O98": [8.02, 9.16, -0.31], "O99": [4.52, 5.47, 9.13], "O100": [-0.42, 8.39, 3.39], "O101": [1.52, 6.6, 7.56], "O102": [5.43, 0.21, 3.24], "O103": [2.0, 4.79, 5.6], "O104": [8.94, 3.34, 11.97], "O105": [10.29, 6.02, 2.15], "O106": [8.04, 3.32, 8.59], "O107": [10.03, 7.14, 5.25], "Ga108": [6.21, 9.71, 9.57]}}, "gap_in_hse06_ev": 5.55, "gap_in_r2scan_ev": 4.42, "levels": [{"charges": "0/−1", "above_valence_edge_in_hse06_ev": 1.02, "below_conduction_edge_in_hse06_ev": 4.53, "above_valence_edge_in_r2scan_ev": 0.37, "notes_on_hse06": ["Here the spin changes on the atoms beside the Ga, and hardly on the Ga itself."]}, {"charges": "−1/−2", "above_valence_edge_in_hse06_ev": 5.11, "below_conduction_edge_in_hse06_ev": 0.44, "above_valence_edge_in_r2scan_ev": 4.25, "notes_on_hse06": ["Here a carrier lies mainly on the film's atoms beyond the defect's first neighbours at charge −2, in a trap that the film has anyway or that the defect made."]}, {"charges": "−2/−3", "above_valence_edge_in_hse06_ev": 4.07, "below_conduction_edge_in_hse06_ev": 1.48, "above_valence_edge_in_r2scan_ev": 3.33, "notes_on_hse06": ["Here a carrier lies mainly on the film's atoms beyond the defect's first neighbours at charge −2, in a trap that the film has anyway or that the defect made."]}, {"charges": "−1/−3", "above_valence_edge_in_hse06_ev": 4.59, "below_conduction_edge_in_hse06_ev": 0.96, "above_valence_edge_in_r2scan_ev": 3.79}], "vertical_levels": [{"from_charge": "0", "to_charge": "−1", "above_valence_edge_in_hse06_ev": 2.94, "below_conduction_edge_in_hse06_ev": 2.61}, {"from_charge": "−3", "to_charge": "−2", "above_valence_edge_in_hse06_ev": 2.1, "below_conduction_edge_in_hse06_ev": 3.45}], "states_in_hse06": [{"charge": "0", "unpaired_electrons": 1, "carriers": "on or beside the defect", "lowest_of_the_charges_tried_at_fermi_levels": "below 1.02 eV", "formation_energy_in_r2scan_ev": 7.41, "bonds_of_the_added_Ga": "O at 1.87, O at 1.88, O at 1.93, O at 1.94, O at 2.14 Å", "atoms_with_most_spin": [{"atom": "O36", "spin": 0.7, "from_the_added_atom_angstrom": 2.7, "bonds": "Hf at 2.08, Hf at 2.12 Å"}, {"atom": "O84", "spin": 0.25, "from_the_added_atom_angstrom": 4.6, "bonds": "Hf at 2.04, Hf at 2.09, Hf at 2.15 Å"}], "other_minima": [{"uncorrected_energy_over_this_in_hse06_ev": 0.43, "unpaired_electrons": 1}, {"uncorrected_energy_over_this_in_hse06_ev": 0.55, "unpaired_electrons": 1}], "unpaired_electrons_tried_in_either_method": [1], "starts": {"HSE06": 4, "r²SCAN": 10}, "largest_force_ev_per_angstrom": 0.027, "relaxed_positions_of_atoms_that_moved_over_0.15_angstrom": {"Hf2": [6.62, 8.03, 0.91], "Hf12": [3.04, 9.25, 7.85], "Hf13": [6.64, 1.66, 9.48], "Hf17": [4.1, 3.65, 9.63], "O36": [5.43, 9.73, 0.86], "O57": [6.46, 0.34, 7.99], "O59": [4.95, 2.35, 8.33], "O66": [9.87, 9.22, 8.53], "O74": [8.85, 0.53, 7.49], "O77": [4.86, 10.01, 8.22], "O83": [5.75, 0.06, 10.51], "O91": [2.72, 8.49, 9.63], "O97": [8.8, 12.34, 9.89], "O106": [7.98, 3.19, 8.7], "Ga108": [6.19, 9.55, 9.45]}}, {"charge": "−1", "unpaired_electrons": 0, "lowest_of_the_charges_tried_at_fermi_levels": "above 1.02 eV and below 4.59 eV", "formation_energy_in_r2scan_ev": 7.78, "correction_included_in_hse06_ev": 0.3, "bonds_of_the_added_Ga": "O at 1.86, O at 1.94, O at 2.04, O at 2.06, O at 2.06, O at 2.14 Å", "unpaired_electrons_tried_in_either_method": [0], "starts": {"HSE06": 1, "r²SCAN": 9}, "largest_force_ev_per_angstrom": 0.008, "relaxed_positions_of_atoms_that_moved_over_0.15_angstrom": {"Hf12": [2.98, 9.24, 8.05], "O57": [6.34, 0.03, 7.95], "O83": [6.0, 0.3, 10.42], "Ga108": [6.1, 9.62, 9.66]}}, {"charge": "−2", "unpaired_electrons": 1, "carriers": "some trapped elsewhere in the film", "formation_energy_in_r2scan_ev": 12.03, "correction_included_in_hse06_ev": 0.79, "bonds_of_the_added_Ga": "O at 1.86, O at 1.92, O at 2.01, O at 2.08, O at 2.12, O at 2.17 Å", "atoms_with_most_spin": [{"atom": "Hf13", "spin": 0.27, "from_the_added_atom_angstrom": 3.5, "bonds": "O at 2.07, O at 2.08, O at 2.08, O at 2.11, O at 2.15, O at 2.42, O at 2.46 Å"}, {"atom": "Hf5", "spin": 0.26, "from_the_added_atom_angstrom": 6.0, "bonds": "O at 2.04, O at 2.08, O at 2.10, O at 2.10, O at 2.14, O at 2.44, O at 2.61 Å"}], "other_minima": [{"uncorrected_energy_over_this_in_hse06_ev": 0.53, "unpaired_electrons": 1, "carriers": "on or beside the defect"}, {"uncorrected_energy_over_this_in_hse06_ev": 0.57, "unpaired_electrons": 1, "carriers": "on or beside the defect"}], "unpaired_electrons_tried_in_either_method": [1], "starts": {"HSE06": 3, "r²SCAN": 13}, "largest_force_ev_per_angstrom": 0.038, "relaxed_positions_of_atoms_that_moved_over_0.15_angstrom": {"Hf3": [5.16, 9.97, 4.16], "Hf5": [8.89, 2.59, 6.84], "Hf7": [9.88, 1.05, 3.96], "Hf12": [3.02, 9.17, 7.89], "Hf13": [6.94, 1.58, 9.02], "Hf19": [5.13, 0.79, 1.05], "Hf20": [7.79, 10.81, 6.05], "Hf22": [3.01, 6.47, 5.95], "Hf25": [1.18, 0.49, 6.69], "Hf30": [5.96, 5.13, 4.88], "Hf34": [1.81, 1.55, 9.67], "O41": [8.06, 1.12, 5.08], "O51": [3.92, 10.08, 5.93], "O54": [5.59, 0.38, 5.61], "O57": [6.37, -0.13, 7.97], "O65": [2.86, 1.59, 6.16], "O71": [7.79, 3.87, 5.69], "O73": [3.64, 1.77, 10.64], "O74": [8.72, 0.63, 7.69], "O76": [4.63, 5.22, 3.11], "O80": [3.38, 9.12, 3.43], "O83": [6.03, 0.29, 10.38], "O85": [1.13, 9.58, 1.97], "O86": [5.3, 3.03, 4.76], "O89": [7.12, 8.45, 8.35], "O92": [4.66, 6.95, 4.81], "O94": [10.92, 1.7, 8.21], "O96": [4.38, 4.84, 6.22], "O101": [1.44, 6.42, 7.51]}}, {"charge": "−3", "unpaired_electrons": 0, "carriers": "on or beside the defect", "lowest_of_the_charges_tried_at_fermi_levels": "above 4.59 eV", "formation_energy_in_r2scan_ev": 15.36, "correction_included_in_hse06_ev": 1.32, "bonds_of_the_added_Ga": "O at 1.90, O at 2.06, O at 2.06, Hf at 2.83 Å", "unpaired_electrons_tried_in_either_method": [0, 2], "starts": {"HSE06": 1, "r²SCAN": 20}, "largest_force_ev_per_angstrom": 0.015, "relaxed_positions_of_atoms_that_moved_over_0.15_angstrom": {"Hf3": [5.52, 9.85, 3.62], "Hf4": [5.7, 4.6, 1.33], "Hf9": [4.06, 7.02, 2.79], "Hf12": [2.89, 8.96, 7.7], "Hf13": [6.73, 1.56, 9.22], "Hf17": [4.15, 3.6, 9.46], "Hf22": [2.99, 6.39, 5.9], "Hf23": [1.65, 8.91, 3.85], "Hf26": [8.66, 7.89, 9.38], "Hf27": [3.4, 3.23, 5.2], "Hf28": [8.78, 8.05, 4.05], "Hf29": [6.73, 2.07, 3.67], "Hf30": [5.93, 5.14, 4.89], "Hf34": [1.58, 1.78, 9.69], "Hf35": [5.93, 6.94, 8.19], "O36": [5.99, 9.97, 1.52], "O48": [4.89, 2.76, 1.83], "O51": [3.22, 10.3, 6.19], "O52": [2.53, 0.77, 8.31], "O53": [5.31, 7.95, 10.18], "O54": [5.34, -0.37, 5.74], "O57": [6.28, 0.1, 7.94], "O60": [8.37, 8.18, 2.09], "O61": [4.17, 7.48, 7.26], "O65": [2.92, 1.6, 6.05], "O69": [3.05, 0.91, 1.84], "O73": [3.39, 2.04, 10.58], "O74": [8.61, 0.62, 7.63], "O76": [4.58, 5.1, 3.07], "O77": [4.48, 9.96, 8.37], "O80": [3.63, 9.06, 3.43], "O81": [6.83, 4.11, 3.08], "O82": [3.88, 4.64, 0.28], "O83": [5.74, 0.59, 10.53], "O84": [5.87, 7.93, 2.85], "O85": [1.28, 9.62, 1.92], "O89": [7.25, 8.4, 8.04], "O92": [4.68, 6.82, 4.81], "O93": [7.27, 9.27, 4.51], "O96": [4.33, 4.8, 6.22], "O98": [8.14, 9.16, -0.15], "O100": [-0.21, 8.29, 3.37], "O102": [5.36, 0.62, 3.39], "O103": [1.92, 4.67, 5.57], "Ga108": [4.24, 9.71, 10.24]}}]}